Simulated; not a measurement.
{"formula": "LiHfNiGa", "space_group": "F-43m", "property": "refractive index and optical absorption", "method": {"name": "r²SCAN by independent particles, moved to HSE06's gap, without excitons, local fields, phonons or spin–orbit coupling", "program": "dft", "known_error": "In our tests on 54 crystals with direct gaps over 1.2 eV, it missed the refractive index measured below the gap by 3% on average, while Abbe numbers were about a quarter too high, and absorption near the edge was often only half the measured."}, "notes": ["The onsets share the error of HSE06's gap. In our tests on eight compounds of Cr, Fe, Co or Ni without moments, HSE06's gap was always wider than the measured one, by 0.5 to 2.3 eV, about as much as it lay above plain r²SCAN's.", "Coordinates of k are in the reciprocal axes of the conventional cell.", "The remaining notes are on the crystal's structure and ground state.", "In an intermetallic compound, boride, carbide or silicide of a transition metal, the gap in r²SCAN can be too wide as well as too narrow."], "caution": "Some of these results are doubtful; see the notes after them.", "structure": {"cell": {"a": 6.034}, "sites": [["Li", "4a", 0, 0, 0], ["Hf", "4c", 0.25, 0.25, 0.25], ["Ni", "4b", 0.5, 0.5, 0.5], ["Ga", "4d", 0.75, 0.75, 0.75]], "relaxed_in": "r²SCAN", "starting_structure": "a calculated one from the Alexandria database"}, "values": {"refractive_index_at_long_wavelengths": 4.39, "electronic_permittivity": 19.2, "refractive_index_at_589_nm": 4.87, "abbe_number": null, "onset_of_direct_absorption_at_1_per_μm_eV": 1.68, "onset_above_band_gap_eV": 0.59, "onset_of_direct_absorption_at_10_per_μm_eV": 1.7, "direct_absorption_at_589_nm_per_μm": 72, "efficiency_of_an_ideal_solar_cell_0.5_μm_thick_by_direct_absorption_percent": 16.6}, "ground_state": {"method": "r²SCAN", "program": "dft", "energy_above_hull_meV_per_atom": 0, "magnetic_order": "none"}, "notes_on_the_results": {"notes": ["Every transition is moved up by 0.19 eV, which makes the least direct gap 1.68 eV, as in HSE06. The band gap in HSE06 is 1.09 eV, and without phonons nothing is absorbed between the two.", "The transition across r²SCAN's least direct gap, at a point near k = (0.32, 0.32, 0), is allowed: its Kane energy 2|p|²/m is 2.08 eV, as a mean over polarisations.", "Up to 9 eV, the mean ε₂, smoothed by 0.1 eV, has peaks of 36 at 2.0 eV, 32 at 3.7 eV, 16 at 5.1 eV and 4.8 at 8.1 eV.", "Light of 589 nm lies above the direct gap, so the index there is the real part of a complex one, which we haven't tested and which can change fast with the wavelength. The index doesn't rise from 656 nm to 486, where it is 6.95 and 3.69, so it has no Abbe number.", "Sunlight (AM1.5G) offers 44.5 mA/cm² above the band gap of 1.09 eV, of which a film 500 nm thick on a mirror, with no reflection at its front, absorbs 23.2 by direct transitions. With only the radiative loss of a perfect absorber with that gap, a film's efficiency would be 16.6%. With so indirect a gap a real film also absorbs with a phonon's help, as silicon does, and could be far more efficient.", "Spin–orbit coupling, which is left out, narrows the least direct gap by 0.06 eV, and may move the onsets by as much."]}, "run_times": {"this_property": ["HSE06 single point with band energies (4 atoms, 7×7×7 k-mesh, bands at 5 k-points): 21 s on 16 vCPUs (Intel Xeon).", "r²SCAN single point with independent-particle optics (4 atoms, 7×7×7 k-mesh, 53 bands, k·p interpolation between the k-points): 27 s on 4 vCPUs (Intel Xeon).", "r²SCAN single point with independent-particle optics (4 atoms, 7×7×7 k-mesh, 1 k-point for the optics, 16 empty bands): 9 s on 4 vCPUs (Intel Xeon).", "Together these used 8.0 vCPU-minutes."]}}